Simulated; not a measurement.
{"formula": "CuMnIn2Te4", "space_group": "I-42m", "property": "lattice thermal conductivity", "of": {"temperature_K": 300}, "method": {"name": "the phonons' Boltzmann equation with three-phonon, four-phonon and isotope scattering but none by electrons or spins, and wave-like tunnelling between branches, on forces from r²SCAN+rVV10", "program": "The DFT code, phono3py 4.13 and FourPhonon 1.3, with our own scripts for the force constants", "known_error": "In our test on six metals, against the lattice's part in published calculations that have the electrons' scattering, three came within 15% and three were about 2 to 4 times too high, and four carbides and nitrides that we checked for their high values were 4 to 9 times too high."}, "notes": ["The crystal is taken as perfectly ordered, and any mixing of its elements on one kind of site, as in a solid solution, would usually lower the conductivity, and greatly if their masses differ widely.", "The conductivity is a mean over directions, for the perfect lattice as it is at 0 K, whether or not that survives to this temperature.", "The force constants were fitted to the forces in 140 randomly displaced supercells, without the long-range forces of Born charges, which need a gap.", "The forces are those of the ferromagnetic state that was calculated, at 0 K. Heat that the spins carry is left out, and so is their scattering of phonons. That scattering would lower the lattice's part, above all where the spins are disordered.", "The strongest bonds set the cubic forces' share, which says little of a loosely held atom.", "The carriers' medians are weighted by the heat that each mode carries, and that of the free path needn't be the product of the other two. These medians follow whichever modes still carry the heat, so more scattering can raise them.", "Branches are counted from the lowest at each wavevector.", "The phonons' mesh has 1,210 wavevectors, and a listed mode's share of the heat is that of all its equivalent wavevectors together. The modes nearest Γ also stand for the longer waves that the mesh misses, so their shares, and those of the lowest frequencies, depend on the mesh. The four-phonon rates are sampled at random, so the lifetime and share of a mode that is scattered mostly that way can be far off.", "Tunnelling between branches is in the conductivity, and is left out of the shares of the heat and of the medians.", "The heat capacity and the diffusivity too are the vibrations' alone.", "The supercells' electrons are smeared by 0.2 eV, which weakens any anomaly that comes from the Fermi surface.", "Wavevectors q are in the reciprocal axes of the conventional cell.", "The values leave out spin–orbit coupling.", "The remaining notes are on the crystal's structure and ground state.", "r²SCAN+rVV10 can give a metal moments that are too large, or that the real one lacks, and can choose the wrong order."], "caution": "Some of these results are doubtful; see the notes after them.", "structure": {"cell": {"a": 6.385, "c": 12.555}, "sites": [["Cu", "2a", 0, 0, 0], ["Mn", "2b", 0, 0, 0.5], ["In", "4d", 0, 0.5, 0.25], ["Te", "8i", 0.2425, 0.2425, 0.109]], "relaxed_in": "r²SCAN+rVV10", "starting_structure": "a calculated one from the Alexandria database"}, "values": {"conductivity_W_per_m_K": 1.6, "conductivity_by_axis_W_per_m_K": {"a": 1.7, "b": 1.7, "c": 1.4}, "isotopically_pure_conductivity_W_per_m_K": 1.6, "conductivity_in_100_nm_grains_W_per_m_K": 1.2, "conductivity_by_axis_within_one_100_nm_grain_W_per_m_K": {"a": 1.3, "b": 1.3, "c": 1.0}, "frequency_below_which_heat_is_carried_in_100_nm_grains_cm-1": {"50%": 32, "90%": 81}, "percent_of_heat_by_the_lowest_three_branches_in_100_nm_grains": 56, "lattice_thermal_diffusivity_mm2_per_s": 1.3, "isochoric_heat_capacity_MJ_per_m3_K": 1.26, "heat_carriers": {"median_free_path_nm": 22, "median_speed_km_per_s": 1.3, "median_lifetime_ps": 18, "percent_of_heat_capacity_that_carries_half_the_heat": 2.1}, "frequency_below_which_heat_is_carried_cm-1": {"50%": 27, "90%": 72}, "percent_of_heat_by_frequency_cm-1": {"0 to 10": 7, "10 to 20": 22, "20 to 30": 28, "30 to 40": 13, "40 to 50": 11, "50 to 60": 5, "60 to 70": 3, "70 to 80": 3, "80 to 90": 3, "90 to 100": 2, "over 100": 4}, "percent_of_heat_by_branch": {"1": 20, "2": 22, "3": 24, "4": 3, "5": 4, "6": 4, "7 to 24": 23}, "modes_that_carry_the_most_heat": [{"branch": 3, "at": "q = (1/11, 0, 0)", "equivalent_wavevectors": 4, "frequency_cm-1": 15, "speed_km_per_s": 3.0, "lifetime_ps": 95, "percent_of_heat": 5.3}, {"branch": 3, "at": "q = (0, 0, 1/5)", "equivalent_wavevectors": 2, "frequency_cm-1": 16, "speed_km_per_s": 3.0, "lifetime_ps": 100, "percent_of_heat": 3.1}, {"branch": 3, "at": "q = (1/11, 0, 1/5)", "equivalent_wavevectors": 8, "frequency_cm-1": 22, "speed_km_per_s": 3.0, "lifetime_ps": 31, "percent_of_heat": 3.1}, {"branch": 3, "at": "q = (1/11, 1/11, 1/5)", "equivalent_wavevectors": 8, "frequency_cm-1": 27, "speed_km_per_s": 3.0, "lifetime_ps": 25, "percent_of_heat": 2.2}, {"branch": 3, "at": "q = (1/11, 1/11, 0)", "equivalent_wavevectors": 4, "frequency_cm-1": 20, "speed_km_per_s": 2.9, "lifetime_ps": 45, "percent_of_heat": 2.1}, {"branch": 1, "at": "q = (1/11, 0, 1/5)", "equivalent_wavevectors": 8, "frequency_cm-1": 8, "speed_km_per_s": 1.2, "lifetime_ps": 120, "percent_of_heat": 1.8}, {"branch": 2, "at": "q = (1/11, 0, 0)", "equivalent_wavevectors": 4, "frequency_cm-1": 8, "speed_km_per_s": 1.5, "lifetime_ps": 100, "percent_of_heat": 1.4}, {"branch": 2, "at": "q = (2/11, 1/11, 1/5)", "equivalent_wavevectors": 16, "frequency_cm-1": 16, "speed_km_per_s": 1.3, "lifetime_ps": 46, "percent_of_heat": 1.3}], "heat_capacity_weighted_anharmonic_linewidth_percent_of_frequency": 2.5, "cubic_forces_at_classical_thermal_displacements_percent_of_harmonic": 26, "four_phonon_percent_of_heat_carrying_phonons_scattering": 16, "tunnelling_percent_of_conductivity": 6}, "ground_state": {"method": "r²SCAN+rVV10", "program": "dft", "energy_above_hull_meV_per_atom": 104, "magnetic_order": "ferromagnetic"}, "notes_on_the_results": {"notes": ["Its phonons live so long that scattering by electrons, which is left out, may well dominate. So the conductivity may be several times too high, and fall too fast with temperature.", "In r²SCAN+rVV10 the crystal has no gap, or one of under 0.1 eV. Heat that electrons carry, which is most of a good metal's, is left out, and so is their scattering of phonons. In our test, InAs, InSb and black phosphorus, whose calculated gaps are under 0.1 eV, came within 13% of their measured conductivities. Cu, TiC and θ-TaN came within 15% of the lattice's part in published calculations that have that scattering, but W was 4 times as high. Al was about 2 to 3.5 times as high as published even without it. TiN, HfN, TaC and NbC, which were checked for their high values, were 4 to 9 times as high as published lattice parts.", "The conductivity would be 20% higher without four-phonon scattering, and 1% lower in the relaxation-time approximation.", "Our own correction for the longest sound waves, which phono3py's mesh samples poorly, gives 9% of the conductivity.", "The grains' walls are taken to scatter every phonon. The conductivity in grains includes 0.09 W/(m K) of tunnelling, which was calculated again with the walls' scattering added to the modes' widths. The values by axis within one grain include tunnelling.", "Tunnelling isn't calculated again for the mean values without four-phonon scattering and with one isotope of each element, but is held at 0.09 W/(m K).", "By the fitted force constants, the lowest optical mode at Γ is 37 cm⁻¹, moving the atoms mostly perpendicular to c, with 56% of its kinetic energy on Te and 26% on In; and the lowest mode of the waves that double the cell, at q = (1/2, 1/2, 0), is 25 cm⁻¹, moving the atoms mostly perpendicular to c, with 51% of its kinetic energy on In and 49% on Te. Under 40 cm⁻¹ the fit can be off by tens of cm⁻¹, and can hide a weak instability. A mode can be low because its atoms are heavy, so these shares needn't show which atom is held most loosely.", "A separate calculation of its harmonic spectrum, by frozen waves, found no imaginary mode at its own wavevectors."]}, "run_times": {"this_property": ["Drawing of randomly displaced supercells: 1 s on 4 vCPUs (AMD EPYC).", "r²SCAN+rVV10 single point, 144 runs (spin-polarised): from 33 s (24 atoms, 16 k-points) to 4.0 min (40 atoms, 60 k-points) on 16 vCPUs (Intel Xeon), summing to 3.5 h.", "phono3py and FourPhonon, phonon Boltzmann transport with three-phonon scattering and randomly sampled four-phonon processes, after a fit of force constants to given forces (8 atoms, 1,210 three-phonon q-points): 3.2 min on 16 vCPUs (Intel Xeon).", "Together these used 57 vCPU-hours."]}}